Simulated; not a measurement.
{"material": "amorphous Ta₆₄La₃₆ oxide", "nominal_atomic_percent": {"La": 11.46, "O": 68.15, "Ta": 20.38}, "how_its_cells_were_made": "The learned potential PET-MAD-S 1.6 cooled 6 melts of about 100 atoms (starting temperature 4000 to 4400 K) at 88 to 97 K/ps, with its pressure corrected to DFT's, to 45% of their starting temperature, and then to 300 K in a few ps. VASP, in r²SCAN+rVV10 without spin, then relaxed each glass's atoms and volume at 0 K. Springs kept the hot anions from pairing. So fast a quench leaves more disorder than a real glass has, and the composition may really crystallise or unmix.", "cell": "Number 6 of 6. One cell's values scatter about the glass's.", "atoms_in_the_cell": {"La": 11, "O": 69, "Ta": 21}, "structure": {"method": "A learned potential's quench, last relaxed in r²SCAN+rVV10 by our DFT code.", "cubic_cell_side_angstrom": 11.554, "positions_angstrom": {"La": [[0.15, 1.54, 8.58], [7.6, 8.87, 0.71], [1.41, 0.84, 0.98], [2.69, 6.09, 4.69], [4.49, 7.15, 10.28], [5.69, 9.13, 7.1], [8.98, 7.6, 4.7], [2.29, 9.62, 3.88], [8.86, 2.63, 4.28], [0.18, 8.86, 6.68], [6.31, 1.73, 7.47]], "O": [[9.67, 4.45, 10.94], [9.98, 0.11, 4.14], [9.82, 9.18, 11.21], [5.76, 9.35, 10.61], [8.45, 1.92, 1.78], [10.58, 6.62, 6.56], [1.71, 1.62, 6.1], [9.34, 9.5, 6.48], [0.5, 10.97, 10.55], [5.43, 7.05, 8.13], [8.5, 1.24, 6.5], [3.58, 9.14, 9.17], [11.13, 2.46, 4.7], [1.88, 11.04, 8.27], [4.58, 7.74, 5.46], [8.25, 11.33, 11.44], [6.93, 8.9, 4.99], [11.12, 9.1, 4.28], [6.52, 2.03, 4.94], [5.11, 2.62, 9.39], [0.59, 9.34, 1.85], [4.16, 1.64, 6.58], [7.47, 4.89, 0.9], [3.26, 11.18, 1.78], [0.84, 0.05, 3.3], [2.15, 2.84, 2.03], [6.31, 5.28, 9.75], [10.69, 1.72, 10.91], [8.19, 7.14, 10.79], [7.22, 10.89, 7.85], [4.62, 11.37, 8.27], [3.92, 3.66, 4.85], [4.79, 6.31, 3.39], [1.58, 4.47, 6.03], [2.44, 2.73, 11.02], [6.25, 4.1, 6.99], [4.43, 4.48, 1.57], [7.81, 2.42, 10.97], [4.79, 9.55, 3.18], [0.65, 8.57, 8.92], [1.45, 5.52, 0.96], [7.59, 6.68, 6.45], [9.78, 11.37, 9.04], [9.01, 9.32, 2.61], [5.67, 6.94, 0.71], [10.93, 0.23, 6.72], [10.67, 3.44, 1.75], [2.07, 8.25, 11.24], [0.75, 5.38, 3.61], [4.3, 0.9, 4.0], [1.54, 10.83, 5.69], [2.42, 7.55, 2.58], [8.55, 5.28, 8.61], [11.08, 3.75, 8.1], [2.3, 2.44, 8.37], [4.03, 10.37, 5.91], [10.93, 6.92, 1.53], [5.61, 0.63, 11.0], [3.48, 5.01, 10.62], [9.09, 4.13, 6.02], [7.1, 7.11, 2.94], [5.61, 1.73, 2.02], [3.64, 4.45, 7.79], [6.48, 4.06, 3.28], [10.63, 11.43, 1.24], [3.03, 11.06, 10.84], [1.83, 7.99, 5.45], [6.58, 10.98, 1.74], [9.49, 5.43, 3.51]], "Ta": [[10.55, 10.28, 2.91], [10.11, 10.92, 10.98], [1.17, 7.64, 1.25], [7.96, 5.38, 10.68], [9.0, 11.15, 7.28], [4.69, 10.81, 10.08], [6.72, 5.67, 7.74], [3.55, 3.47, 9.45], [2.71, 4.12, 0.84], [5.62, 8.04, 3.98], [10.96, 5.24, 2.45], [1.81, 9.67, 9.77], [0.16, 0.77, 5.0], [7.07, 1.09, 0.65], [6.01, 5.62, 2.04], [9.99, 5.0, 7.3], [5.27, 2.72, 3.84], [4.86, 11.42, 2.56], [9.54, 2.82, 0.3], [2.81, 3.26, 6.49], [3.03, 0.06, 6.8]]}}, "density": {"method": "The volume that VASP's r²SCAN+rVV10 gave after the learned potential's quench.", "known_error": "It was 4% from the measured density (root mean square) in 45 oxide glasses and dense films.", "g_per_cm3": 6.92}, "thermal_conductivity": {"method": "Calculated by the harmonic theory of Allen and Feldman, in r²SCAN+rVV10 without spin, by our plane-wave PAW DFT code. That relaxed the cell's atoms again at its volume, to 0.003 eV/Å, and found its force constants by perturbation theory, at 500 eV and Γ. They were interpolated to 4×4×4 wavevectors, with the long-ranged forces of the Born charges. A mode's diffusivity sums its couplings to the others by the heat flux, and we gave that sum's delta function a Gaussian's standard deviation of 0.95 meV, which is four spacings of the lower half of the modes. The modes have Bose–Einstein statistics, and the structure is frozen at every temperature. Anharmonicity, the long free paths of sound waves, any electrons' heat and a film's interfaces are left out.", "known_error": "It usually reads low, and it failed its check on films. For about 55 bulk oxide glasses at room temperature, it gave a median 0.8 of the measured value, and 0.65 to 1.1 for eight in ten. About a quarter of those were measured as diffusivities, which we multiplied by our own heat capacities. For 19 oxide and nitride films the median was 0.8 too, but that range was 0.5 to 1.6, and it predicted the changes between one laboratory's films no better than assuming none. In–Zn and In–Ga–Zn oxides read 0.45 to 0.75, and no oxide of Hf or Zr could be checked. Other temperatures are nearly unchecked, and the cold values can be much lower still, as Si₃N₄'s was at 100 K.", "cautions": ["Some of these results are doubtful; see the notes after them."], "at_300_k_w_per_m_k": 0.603, "along_x_y_and_z_at_300_k_w_per_m_k": [0.603, 0.576, 0.631], "by_temperature_w_per_m_k": {"100 K": 0.348, "150 K": 0.446, "200 K": 0.515, "250 K": 0.566, "300 K": 0.603, "400 K": 0.653, "500 K": 0.681, "600 K": 0.698}, "notes_on_the_results": {"cautions": ["In this cell, some interpolated modes away from Γ are imaginary, and are left out."]}}, "dielectric_response": {"method": "Perturbation theory in r²SCAN+rVV10 by our DFT code, on a shifted 2×2×2 mesh, with the ions' part from the harmonic modes at Γ. One soft mode can dominate that part in a cell.", "known_error": "These weren't themselves checked against measurements. In 356 oxide cells both constants were a median 2% above those of a method in VASP, whose static constant erred by about 25% against measured oxides. That one was 1.6 to 1.8 times too high for five of nine films with much La or Zr, and only 0.4 to 0.6 of the four highest measured constants, those of Nb₂O₅, SrTa₂O₆, LaLuO₃ and a bismuth borate.", "electronic_dielectric_constant": 3.9, "static_dielectric_constant": 19.9, "mean_born_charges_e": {"La": 4.41, "O": -2.33, "Ta": 5.33}}, "run_times": ["r²SCAN+rVV10 relaxation, perturbation theory with a field and Allen–Feldman sums in our DFT code (101 atoms): 789 s on 16 vCPUs (Intel Xeon)."]}